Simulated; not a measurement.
{"property": "binding energies and charge levels of a defect pair", "host": "diamond", "formula": "C", "space_group": "Fd-3m", "defect": "Be on a site of C next to an interstitial H", "symbol": "Be_C–H_i", "method": "The defects' values and the gaps are calculated by DFT, and not measured. The main ones are the hybrid HSE06's, with r²SCAN's beside them where those were obtained. The program is the DFT code, a plane-wave PAW code, at 420 eV, with one mean-value k-point in each supercell. In every functional the cell is held at r²SCAN's lattice, and the host's sites and the distances between them are r²SCAN's. At each charge r²SCAN relaxed many starts in the small cell (sites, bonds made or broken, spins and random moves), and the best of those in the main cell. HSE06 then relaxed the best few at the charges that might be stable, with further starts where a carrier might settle on one atom. In the main cell the lowest states' energies add r²SCAN's change from that k-point to a 2×2×2 mesh. Charged cells have Kumagai and Oba's correction (Phys. Rev. B 89, 195205), by our own code, with the static permittivity. Band edges are the perfect crystal's in the same functional, a hybrid's from a coarse mesh plus r²SCAN's change to a fine one, and they aren't shifted to the measured gap. As a check of the size, r²SCAN's lowest structures were relaxed again in the large cell. There is no spin–orbit coupling, dispersion term or vibrational energy. Each run's spin is collinear and fixed. Open shells with no net spin were tried only on dangling bonds in a covalent crystal, or where some moments had turned over by themselves. Holes on separate anions were mostly tried only with parallel spins, so their net spin is undecided.", "known_error": "Against 60 measured levels of pairs, most of them in Si and none a deep one in an oxide, this method's HSE06 missed by 0.09 eV on average and by at most 0.42, so close levels or spins may be in the wrong order, and 14 of the 60 came out metastable or at or beyond a band's edge. Against 18 measured binding energies HSE06 missed by 0.21 eV on average and by at most 0.74, nearly always binding too strongly. Other functionals' values weren't checked against measurements. Levels in wide-gap oxides and nitrides are probably less sure, since they move with the share of exact exchange. The large cell moved about 95% of r²SCAN's levels and bindings by 0.09 eV or less, though it tends to move a layered host's further. Searching 61 defects again, with three times the random moves, found a lower state in HSE06 for 5 of them, by 0.2 to 0.5 eV, and at 7 of 183 stable charges.", "definitions": "The two parts are nearest neighbours of their kinds of site, and an interstitial lies beside its partner or on an atom beside it. A binding energy is the separate parts' energy less the pair's, so it's positive where they attract. At a fixed charge the parts share it in the cheapest way that their counted states allow, which may leave a hole (h⁺) or an electron (e⁻) to the crystal. At a given Fermi level each has its own stable charge, and electrons come and go at that level. A neutral defect is the lowest of its neutral state and its charged ones with their carriers given to the crystal, at the band's edge or self-trapped. Each charge has the lowest sites, shape and spin that were found for it, so a level may join states on unlike sites. Levels are thermodynamic. Stable charges, structures and unlabelled values are HSE06's. A level at or just beyond an edge is of a localised state, and may lie inside the real gap, above all where HSE06's is too narrow. Another functional's values are for the same charges, from its own valence band, and may lie outside its own gap. They're left out where no such state was obtained in it, or its lowest isn't counted. A state isn't counted if a carrier has over 30% of its weight spread on the far half of the atoms, so shallow, hydrogen-like levels are missing, and such a donor or acceptor shows as charged across the gap. Nor is one in which the host breaks down at an extreme charge, by joining its anions with more holes than the parts bring or by further atoms leaving their sites, though most that have a milder charge's shape do count, as do most pairs with v_O at +2. Such states weren't searched in full. A state's energy is its cell's less the perfect cell's, with its electrons exchanged at the valence band's top and no reservoir for its atoms. Its nearest atoms are in Å from its middle. An atom's moment is the spin in its share of the cell, which can be a neighbour's dangling bond's. A small v is a vacancy.", "notes_with_values_in_HSE06_unless_they_name_another_method": ["Some of these results are doubtful; see the notes after them."], "band_gap_eV": {"HSE06": 5.3, "r2SCAN": 4.36}, "binding_energies": {"at_fixed_charge": [{"reaction": "Be_C(-1) + H_i(+1) → Be_C–H_i(0)", "binding_eV": {"HSE06": 3.74, "r2SCAN": 3.67, "r2SCAN_in_the_large_cell": 3.71}}, {"reaction": "Be_C(-1) + H_i(0) → Be_C–H_i(-1)", "binding_eV": {"HSE06": 4.5, "r2SCAN": 4.2, "r2SCAN_in_the_large_cell": 4.17}}], "by_fermi_level_in_HSE06": [{"fermi_level": "the valence band's top", "reaction": "Be_C(+1) + H_i(+1) + 2 e⁻ → Be_C–H_i(0)", "binding_eV": {"HSE06": 2.58}}, {"fermi_level": "mid-gap", "reaction": "Be_C(-2) + H_i(0) → Be_C–H_i(-1) + e⁻", "binding_eV": {"HSE06": 4.09}}, {"fermi_level": "the conduction band's bottom", "reaction": "Be_C(-2) + H_i(-1) → Be_C–H_i(-1) + 2 e⁻", "binding_eV": {"HSE06": 0.06}}], "between_neutral_defects_in_HSE06": {"binding_eV": {"HSE06": 4.2}, "with_their_carriers_in_the_crystal": []}}, "stable_charges_in_HSE06": [0, -1], "charge_transition_levels": [{"transition": "(0/-1)", "above_valence_band_eV": {"HSE06": 0.77, "r2SCAN": 0.45, "r2SCAN_in_the_large_cell": 0.49}, "below_conduction_band_in_HSE06_eV": 4.53}], "levels_at_or_just_beyond_an_edge_in_HSE06": [{"transition": "(+1/0)", "above_valence_band_eV": {"HSE06": -0.08, "r2SCAN": -0.27, "r2SCAN_in_the_large_cell": -0.14}, "below_conduction_band_in_HSE06_eV": 5.38}], "parts_alone": {"Be_C": {"stable_charges_in_HSE06": [1, 0, -1, -2], "charge_transition_levels": [{"transition": "(+1/0)", "above_valence_band_eV": {"HSE06": 0.09, "r2SCAN": -0.14, "r2SCAN_in_the_large_cell": -0.05}, "below_conduction_band_in_HSE06_eV": 5.21}, {"transition": "(0/-1)", "above_valence_band_eV": {"HSE06": 1.07, "r2SCAN": 0.73, "r2SCAN_in_the_large_cell": 0.73}, "below_conduction_band_in_HSE06_eV": 4.23}, {"transition": "(-1/-2)", "above_valence_band_eV": {"HSE06": 2.24, "r2SCAN": 1.82, "r2SCAN_in_the_large_cell": 1.84}, "below_conduction_band_in_HSE06_eV": 3.07}]}, "H_i": {"stable_charges_in_HSE06": [1, 0, -1], "charge_transition_levels": [{"transition": "(+1/0)", "above_valence_band_eV": {"HSE06": 1.54, "r2SCAN": 0.97, "r2SCAN_in_the_large_cell": 0.95}, "below_conduction_band_in_HSE06_eV": 3.77}, {"transition": "(0/-1)", "above_valence_band_eV": {"HSE06": 3.93, "r2SCAN": 3.36, "r2SCAN_in_the_large_cell": 3.34}, "below_conduction_band_in_HSE06_eV": 1.38}]}}, "states": [{"method": "HSE06, with r²SCAN's change to the finer mesh in its energy", "charge": 1, "stable_for_fermi_levels_eV": null, "net_spin_μB": 0, "structure": "One H lies between the sites, with 1 C at 1.10 Å and 1 Be at 1.27 Å. One Be lies 0.36 Å from a 4-fold site of C, with 1 H at 1.27 Å and 4 C at 1.57 to 2.04 Å. Those two atoms are 1.27 Å apart.", "energy_eV": {"HSE06": 148.76}, "of_which_Kumagai_Oba_correction_eV": 0.25}, {"method": "HSE06, with r²SCAN's change to the finer mesh in its energy", "charge": 0, "stable_for_fermi_levels_eV": [0.0, 0.77], "net_spin_μB": 1, "structure": "One H lies between the sites, with 1 C at 1.10 Å and 1 Be at 1.25 Å. One Be lies on a 4-fold site of C, with 1 H at 1.25 Å and 4 C at 1.58 to 1.87 Å. Those two atoms are 1.25 Å apart. Its largest moments, in μB, are 0.31 on C.", "energy_eV": {"HSE06": 148.682}, "of_which_Kumagai_Oba_correction_eV": 0, "nearest_atoms": ["H -0.10 0.61 -0.10", "Be 0.10 -0.61 0.10", "C -0.87 0.65 -0.87", "C 1.08 -1.35 -0.88", "C -0.88 -1.35 1.09", "C 1.07 0.58 1.08", "C 0.08 1.45 -1.74", "C -1.74 1.45 0.08", "C 0.98 2.30 -0.81", "C -0.81 2.30 0.98", "C 1.87 1.40 0.09", "C 0.09 1.40 1.88"]}, {"method": "HSE06, with r²SCAN's change to the finer mesh in its energy", "charge": -1, "stable_for_fermi_levels_eV": [0.77, 5.3], "net_spin_μB": 0, "structure": "One H lies between the sites, with 1 C at 1.12 Å and 1 Be at 1.22 Å. One Be lies on a 4-fold site of C, with 1 H at 1.22 Å and 4 C at 1.59 to 1.88 Å. Those two atoms are 1.22 Å apart.", "energy_eV": {"HSE06": 149.452}, "of_which_Kumagai_Oba_correction_eV": 0.311, "nearest_atoms": ["H -0.12 0.12 -0.59", "Be 0.12 -0.12 0.59", "C -0.91 0.91 -0.60", "C 1.00 -1.00 -0.54", "C 1.02 0.93 1.37", "C -0.93 -1.02 1.37", "C -1.77 -0.03 -1.42", "C 0.03 1.78 -1.42", "C -0.85 -0.94 -2.28", "C 0.94 0.85 -2.28", "C 0.06 -1.84 -1.39", "C 1.84 -0.06 -1.39"]}, {"method": "HSE06, with r²SCAN's change to the finer mesh in its energy", "charge": -2, "stable_for_fermi_levels_eV": null, "net_spin_μB": 1, "structure": "One H lies between the sites, with 2 C at 1.13 to 1.19 Å. One Be lies on a 4-fold site of C, with 4 C at 1.62 to 1.65 Å and 1 H at 1.75 Å. Those two atoms are 1.75 Å apart. Of the host's other atoms, these have drawn apart: C–C from 1.54 to 2.22 Å. Its largest moments, in μB, are 0.35 on C and 0.28 on C.", "energy_eV": {"HSE06": 156.21}, "of_which_Kumagai_Oba_correction_eV": 1.241}], "search": {"charges_tried": [-3, -2, -1, 0, 1, 2, 3], "r2SCAN_relaxations_in_the_small_cell": 360, "r2SCAN_relaxations_in_the_main_cell": 26, "HSE06_relaxations": 8}, "host_crystal": {"lattice": "relaxed in r²SCAN", "primitive_cell_Å": ["0.0000 1.7800 -1.7800", "-1.7800 -1.7800 0.0000", "0.0000 1.7800 1.7800"], "atoms_Å": ["C -1.3350 0.4450 -1.3350", "C -0.4450 1.3350 1.3350"], "static_permittivity_in_r2SCAN_xx_yy_zz": [5.8, 5.8, 5.8], "supercells": {"small": {"atoms": 96, "nearest_image_Å": 8.7}, "main": {"atoms": 216, "nearest_image_Å": 10.7, "matrix": [[-3, 0, 3], [-3, 0, -3], [-3, -6, -3]], "k_point": [0.23, -0.23, -0.25]}, "large": {"atoms": 512, "nearest_image_Å": 14.2}}}, "notes_on_the_results": {"notes_with_values_in_HSE06_unless_they_name_another_method": ["Be_C(0) has another spin within 0.1 eV, so its spin is undecided."]}, "run_times": ["search of many r²SCAN relaxations, four at a time, in the small cell, 11 runs (96 to 97 atoms): 362 to 1,000 s each on 16 vCPUs (AMD EPYC).", "r²SCAN relaxation, in the main cell, 27 runs: 29 to 200 s each on 8 vCPUs (AMD EPYC).", "HSE06 band edges, in the primitive cell (2 atoms): 8 s on 32 vCPUs (AMD EPYC).", "r²SCAN band edges, in the primitive cell, 2 runs (2 atoms): 6 to 27 s each on 32 vCPUs (AMD EPYC).", "HSE06 relaxation, in the main cell, 9 runs: 4 to 14 s each on one H100.", "r²SCAN single point, in the main cell on 2×2×2 k-points, 15 runs: 36 to 106 s each on 16 vCPUs (AMD EPYC, Intel Xeon).", "r²SCAN single point, in the main cell, 6 runs: 23 to 67 s each on 8 vCPUs (AMD EPYC).", "r²SCAN relaxation, in the large cell: 44 s on 32 vCPUs (AMD EPYC).", "r²SCAN relaxation, in the large cell, 3 runs: 6 to 10 s each on one H100."]}